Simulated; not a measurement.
{"property": "capture of carriers at a defect's level", "host": "germanium", "formula": "Ge", "space_group": "Fd-3m", "defect": "S on a site of Ge next to an interstitial O", "symbol": "S_Ge–O_i", "level": "(+1/0)", "series": ["Capture at the levels of S_Ge–O_i in germanium", "Capture at the (+1/0) level of S_Ge in germanium, alone and with a neighbouring defect", "Capture at the (+1/0) level of O_i in germanium, alone and with a neighbouring defect"], "method": "Every value is calculated by DFT, and not measured, in our plane-wave PAW DFT code. Each is under its method's name: the screened hybrid HSE06; DD-r²SCAN, which is r²SCAN with a share of 1/ε∞ = 0.065 of unscreened exact exchange; the middle-range hybrid HISS; or plain r²SCAN, whose gap is too narrow. The cell has 216 sites, on the measured lattice (at 298 K, doi:10.1107/S0021889875010965), with a shifted 2×2×2 k-mesh and smooth cutoffs centred on 510 eV (HSE06 and HISS) and 540 eV (DD-r²SCAN and r²SCAN). The defect's runs and the band edges take large frozen cores for Ge. Each charge's start came from a search of many sites, shapes and spins in r²SCAN and HSE06, on an earlier build. HSE06 relaxed those starts. To find two states that a downhill path joins, one charge's structure is then given the other charge and relaxed. Each method relaxed both states at those spins, and followed each along the line through the minima, with closed shells kept unpolarised. Lower electronic states were searched for at both minima's structures, and not at the other points. The points take a looser SCF tolerance than the default, which moved a test's energy by under 0.2 meV. Where the carrier leaves its orbital on the defect, the difference of the two curves is extended as a straight line. Levels have Kumagai and Oba's correction (Phys. Rev. B 89, 195205), and count from that method's own band edges. Cross-sections follow Alkauskas, Yan and Van de Walle (Phys. Rev. B 90, 075202), on each method's anharmonic curves. All take HSE06's electron–phonon coupling with the bands within 26 meV of the edge, uncorrected for the cell's charge, and a point charge's Sommerfeld factor at HSE06's harmonic mean mass. That analysis is by our own code. There is no spin–orbit coupling, dispersion term, vibrational entropy or narrowing of the gap by vibrations.", "lab_check": {"result": "This kind missed most of the marks that were set before it was compared with measurements. Only its levels passed. The figures are HSE06's, mostly for Si, Ge and GaN, and no gate oxide or silicon nitride was checked.", "levels": "Passed in HSE06 and DD-r²SCAN, and missed in the other two. 55 of 57 were found, and missed by 0.13 eV on average (10% of the gap), and by up to 0.67. DD-r²SCAN's missed by 0.13, HISS's by 0.18 and r²SCAN's by 0.28. Differences within a host missed by 0.14 eV, which is 90% of their mean size, though those over 0.2 eV had the right sign in 93% of pairs. The only three in oxides (Ga₂O₃ and ZnO) were all about 0.4 eV too shallow (34 to 71% of their depth). HSE06's gaps of GaN and AlN are 8% too narrow, and the other hybrids' 5 to 16% too wide. Oxides' gaps may be further off.", "relaxation_energies": "Missed. 20 were too large by 0.17 eV on average (53% of the measured mean), as an offset and not a factor, and the other hybrids' were larger still. In GaN about 0.07 eV of that comes from how the measured ones are defined. Changes within a host were good to 28%, and those over 0.1 eV had the right sign in 96% of pairs. Ten phonon energies were 37% too low, largely as they leave out the ions beyond the cell.", "light": "Missed. All 16 energies were too low, by 0.45 eV on average (17%; DD-r²SCAN's missed by 12% and HISS's by 11%) and by up to 1.3 in ZnO, though changes over 0.2 eV within a host all had the right sign. Ten widths in GaN were within 11% on average, but their order was unreliable.", "cross_sections": "Missed badly. 30 of 44 got a value. The 16 that release under three times their relaxation energy were off by a median factor of 10, and by up to 10⁵. The other 14 were off by a median factor of about 6,000, and by up to 10¹⁰ or more, nearly all too low, as were all 7 at attractive centres.", "barriers": "Missed. The cross-sections' own had a value for only 11, which missed by 0.02 eV on average, or as much as their size. Of the 16 classical barriers on the curves, 8 were under 0.1 eV, and the rest were 0.12 to 2.3 eV. So a high barrier or a small cross-section here doesn't show that the real capture is slow."}, "known_error": "A random sample, of 69 levels of 25 defects, was repeated in HSE06 in a cell about twice as large, at one k-point. In gaps over 2 eV the levels moved by 0.3% of the gap on average, the relaxation energies by 1.5% of their mean and the barriers by 5% of theirs. In narrower gaps those were 1.3%, 7% and 27%, the last mostly in a few cases. Cross-sections typically moved under twofold, but at worst by over 10⁵ (in Ge). By the later, fuller set of those repeats, about one in nine distances between the minima, and one in seven Huang–Rhys factors, moved by 10% or more. Searching 26 crossings in all coordinates changed their barriers by about 20% of their mean, and lowered 5 by over 0.1 eV. In a small cell, VASP's HSE06 repeated 172 sums of the two relaxation energies to 0.3% of their mean in the wider gaps, and to 0.5% in the narrower. In one more it ended in another electronic state, and was 55% higher. A barrier that rests on an extended curve is rough. Searching 61 defects again, with three times the random moves, found a lower state at 7 of their 183 stable charges (4%).", "definitions": "Q is the mass-weighted distance along the straight line from the higher charge's minimum (x = 0) to the lower's (x = 1). A charge's relaxation energy is its energy at the other's structure above its own minimum. Its phonon energy is from the cell's curvature along Q about that minimum, and its Huang–Rhys factor counts the phonons in its relaxation. A barrier on the curves is the least classical energy at which the two states meet, with the carrier at its band's edge. Tunnelling or a crossing off the line can make a real activation energy far lower, and a repulsive centre's field adds to it. Marcus's is (released − λ)²/4λ, for the mean relaxation energy λ, where the two are within twofold. A capture is inverted if it releases more than the final charge's relaxation energy. Light's energies are vertical ones, between the level and that band's edge. They're given where they lie in the gap and both charges keep the carrier on the defect, and don't show that it glows. A width is at half height, for a Gaussian. It takes one vibration along the line for all those in the cell, and so is narrower than they would give wherever soft and stiff ones both take part. A cross-section is for direct capture by many phonons alone, into one final structure, and is the coefficient over √(3kT/m), with the density-of-states mass. It leaves out capture through excited or hydrogen-like states, other vibrations, Auger capture and light, so a real one can be far larger. The carrier is taken to be in its band, though many oxides trap holes by themselves. A host's atom between the sites, with an empty site beside it, has sometimes just swung aside by about 1 Å, with its bonds whole. A small v is a vacancy.", "notes_with_values_in_HSE06_unless_they_name_another_method": ["Some of these results are doubtful; see the notes after them."], "band_gap_eV": {"HSE06": 0.79, "DD-r²SCAN": 0.7, "HISS": 1.06, "r²SCAN": 0.45}, "level_above_valence_band_eV": {"HSE06": 0.42, "DD-r²SCAN": 0.41, "HISS": 0.66, "r²SCAN": 0.27}, "distance_between_the_minima_u½Å": {"HSE06": 6.61, "DD-r²SCAN": 6.28, "HISS": 5.81, "r²SCAN": 6.53}, "longest_move_of_an_atom_Å": {"HSE06": 0.78, "DD-r²SCAN": 0.74, "HISS": 0.65, "r²SCAN": 0.79}, "states": [{"charge": 1, "net_spin_μB": 1, "structure_in_HSE06": "One O lies between the sites, with 2 Ge at 1.75 to 1.79 Å. One S lies 0.43 Å from a 4-fold site of Ge, with 4 Ge at 2.33 to 2.90 Å and 1 O at 2.80 Å. Those two atoms are 2.80 Å apart. Of the host's other atoms, these have drawn apart: Ge–Ge from 2.45 to 3.28 Å.", "relaxation_is_a_rough_one_from_an_extended_curve_in": "r²SCAN", "relaxation_energy_eV": {"HSE06": 0.59, "DD-r²SCAN": 0.55, "HISS": 0.62, "r²SCAN": 0.5}, "phonon_energy_meV": {"HSE06": 13, "DD-r²SCAN": 13, "HISS": 14, "r²SCAN": 12}, "Huang_Rhys_factor": {"HSE06": 46.0, "DD-r²SCAN": 43.0, "HISS": 44.0, "r²SCAN": 43.0}}, {"charge": 0, "net_spin_μB": 0, "structure_in_HSE06": "One O lies between the sites, with 2 Ge at 1.74 to 1.79 Å. One S lies between the sites, with 3 Ge at 2.32 to 2.40 Å and 1 O at 2.92 Å. A 4-fold site of Ge is empty, 2.53 Å from the O and 1.14 Å from the S. Those two atoms are 2.92 Å apart. Of the host's other atoms, these have drawn apart: Ge–Ge from 2.45 to 3.25 Å.", "relaxation_is_a_rough_one_from_an_extended_curve_in": "r²SCAN", "relaxation_energy_eV": {"HSE06": 0.28, "DD-r²SCAN": 0.2, "HISS": 0.32, "r²SCAN": 0.2}, "phonon_energy_meV": {"HSE06": 13, "DD-r²SCAN": 13, "HISS": 13, "r²SCAN": 12}, "Huang_Rhys_factor": {"HSE06": 21.0, "DD-r²SCAN": 16.0, "HISS": 25.0, "r²SCAN": 16.0}}], "electron_capture": {"reaction": "S_Ge–O_i(+1) + e⁻ → S_Ge–O_i(0)", "centre": "attractive", "energy_released_eV": {"HSE06": 0.37, "DD-r²SCAN": 0.29, "HISS": 0.4, "r²SCAN": 0.17}, "barrier_rests_on_an_extended_curve_in": "HISS and r²SCAN", "barrier_on_the_curves_eV": {"HSE06": "not found, as the level stops moving", "DD-r²SCAN": "not found, as the level stops moving", "HISS": 0.05, "r²SCAN": 0.0}, "Marcus's_barrier_eV": {"HISS": 0.0}, "emitted_light_eV": {"HSE06": 0.1, "DD-r²SCAN": 0.09, "HISS": 0.08}, "its_width_at_0_K_eV": {"HISS": 0.05}, "absorbed_light_that_frees_the_carrier_eV": {"HISS": 1.02}, "doubts_on_the_cross_section": "An attractive centre often captures much faster through its hydrogen-like states. A value over 2.0e-13 cm² passes what s-wave scattering allows at 300 K, so it only shows that the capture is very fast.", "direct_multiphonon_cross_section_at_300_K_cm²": {"HISS": 9e-14, "r²SCAN": 2.6e-13}, "in_HSE06": {"coupling_eV_per_u½Å": 0.013, "coupling_taken_at": "S_Ge–O_i(0)", "Sommerfeld_factor_at_300_K": 3.8}}, "hole_capture": {"reaction": "S_Ge–O_i(0) + h⁺ → S_Ge–O_i(+1)", "centre": "neutral", "energy_released_eV": {"HSE06": 0.42, "DD-r²SCAN": 0.41, "HISS": 0.66, "r²SCAN": 0.27}, "barrier_rests_on_an_extended_curve_in": "HISS", "barrier_on_the_curves_eV": {"HSE06": 0.02, "DD-r²SCAN": 0.02, "HISS": 0.0, "r²SCAN": 0.04}, "Marcus's_barrier_eV": {"HISS": 0.02}, "absorbed_light_that_frees_the_carrier_eV": {"HSE06": 0.69, "DD-r²SCAN": 0.62, "HISS": 0.98}, "doubts_on_the_cross_section": "In HSE06 and DD-r²SCAN the curves cross close to the minimum at which the coupling was taken, where a coupling that is linear in the move vanishes, so the cross-section may be off tenfold or more, mostly by being too small.", "direct_multiphonon_cross_section_at_300_K_cm²": {"HSE06": 3.8e-15, "DD-r²SCAN": 3.6e-15, "r²SCAN": 4.6e-15}, "its_range_among_the_hybrids_in_decades": 0.0, "in_HSE06": {"coupling_eV_per_u½Å": 0.03, "coupling_taken_at": "S_Ge–O_i(0)", "Sommerfeld_factor_at_300_K": 1.0, "coefficient_at_300_K_cm³_per_s": 7.2e-08, "cross_section_cm²": {"150 K": 3.2e-15, "450 K": 3.4e-15}, "its_activation_energy_near_300_K_eV": 0.0}}, "agreement_between_methods": {"the_level_lies": {"in the gap's upper half": "HSE06, DD-r²SCAN, HISS and r²SCAN"}, "the_lower_barrier_on_the_curves_is": {"the hole's": "HISS", "neither, within 0.05 eV or both too high": "r²SCAN"}, "the_electron's_capture_is": {"inverted": "HSE06, DD-r²SCAN and HISS", "not inverted": "r²SCAN"}, "the_hole's_capture_is": {"not inverted": "HSE06, DD-r²SCAN and r²SCAN", "inverted": "HISS"}, "range_of_λ_among_the_hybrids_as_percent_of_its_mean": 22}, "atoms_in_HSE06": {"orbital_that_takes_the_carrier": "By Löwdin's projections at x = 0.43 and one k-point, which can make like atoms differ, it has 44% on Ge5 (mostly p) and 9% on S1 (mostly p), and 14% on the half of the atoms that is furthest from the defect.", "bonds_and_near_distances_that_change_most_Å_from_+1_to_0": ["Ge4–S1 2.457 → 2.401", "Ge9–Ge5 2.434 → 2.480", "Ge11–Ge5 2.430 → 2.473", "Ge5–Ge10 2.436 → 2.477", "Ge1–S1 2.365 → 2.330", "Ge8–Ge12 2.452 → 2.436"], "columns": "atom | place at x = 0, in Å from the defect's middle | move to x = 1, in Å | moments at x = 0 and 1, in μB", "nearest_atoms": ["S1 | 1.05 0.93 0.04 | 0.46 -0.48 0.41 | 0.10 0.00", "O1 | -1.05 -0.93 -0.04 | 0.05 -0.02 0.00 | 0.00 0.00", "Ge1 | -0.40 -0.30 1.45 | -0.02 -0.04 0.03 | 0.01 0.00", "Ge2 | -2.31 -2.11 -0.50 | 0.00 0.03 -0.01 | 0.00 0.00", "Ge3 | 2.32 2.39 1.34 | 0.00 0.03 0.02 | 0.02 0.00", "Ge4 | 2.18 -0.55 -1.57 | 0.00 -0.03 -0.04 | 0.02 0.00", "Ge5 | -0.78 2.35 -1.70 | 0.27 -0.24 0.27 | 0.39 0.00", "Ge6 | -0.75 -3.48 -1.73 | -0.01 0.00 0.00 | 0.00 0.00", "Ge7 | -3.66 -0.53 -1.75 | 0.03 0.05 -0.03 | 0.00 0.00", "Ge8 | 0.83 -1.97 2.71 | -0.03 -0.03 0.03 | 0.01 0.00", "Ge9 | -2.18 0.90 -3.07 | 0.08 0.11 0.08 | 0.05 0.00", "Ge10 | 0.68 3.75 -3.06 | -0.10 -0.06 0.06 | 0.04 0.00", "Ge11 | -2.13 3.75 -0.25 | 0.06 -0.06 -0.10 | 0.04 0.00", "Ge12 | -0.70 -3.34 4.04 | 0.00 -0.03 0.03 | 0.00 0.00"]}, "curves_in_HSE06": {"columns": "x | Q in u½Å | the cell's energy in eV above its own minimum, of S_Ge–O_i(+1) | of S_Ge–O_i(0). Brackets mark a point that the curve leaves out, as one charge's electrons are changing their state there or before it, and a dash one that wasn't obtained.", "points": ["-1.54 | -10.17 | 2.233 | –", "-1.15 | -7.63 | 1.248 | (1.362)", "-0.77 | -5.08 | 0.532 | (0.742)", "-0.38 | -2.54 | 0.128 | (0.379)", "0.00 | 0.00 | 0.000 | 0.276", "0.14 | 0.94 | 0.018 | 0.257", "0.29 | 1.89 | 0.069 | 0.218", "0.43 | 2.83 | 0.147 | 0.166", "0.57 | 3.78 | 0.245 | 0.109", "0.71 | 4.72 | 0.355 | 0.056", "0.86 | 5.66 | 0.472 | 0.016", "1.00 | 6.61 | 0.585 | 0.000", "1.38 | 9.15 | (0.836) | 0.182", "1.67 | 11.03 | – | 0.649", "1.94 | 12.80 | – | 1.408", "2.23 | 14.75 | – | 2.576"]}, "host_crystal": {"primitive_cell_Å": ["0.0000 2.8289 -2.8289", "-2.8285 -2.8288 0.0000", "0.0000 2.8289 2.8289"], "supercell_matrix": [[3, 6, 3], [3, 0, 3], [3, 0, -3]], "nearest_image_Å": 17, "means_over_directions_in_HSE06": {"optical_permittivity": 15.36, "static_permittivity": 15.4}, "masses_of_one_band_and_valley_in_HSE06": {"electron": {"density_of_states": 0.21, "harmonic_mean": 0.12}, "hole": {"density_of_states": 0.39, "harmonic_mean": 0.077}}}, "notes_on_the_results": {"notes_with_values_in_HSE06_unless_they_name_another_method": ["In S_Ge–O_i(0), S has left its site.", "In HSE06 and DD-r²SCAN the level stops moving along the line before it reaches the conduction band. An excited state, which an extended curve may follow, or other motions could still take it there, so this doesn't show that electrons are captured slowly.", "In HSE06, DD-r²SCAN, HISS and r²SCAN an atom moves by over 0.6 Å, so one straight vibration describes the change only roughly."]}, "run_times": ["HSE06 relaxation and search for lower electronic states in our DFT code, 3 runs (217 atoms): 53 to 100 s each on one H100.", "HSE06 in our DFT code: both charges' relaxations, the points of both curves, and the searches for lower electronic states (217 atoms): 829 s on one H100.", "HSE06 relaxation of the perfect supercell, and band edges in the primitive cell, in our DFT code (216 atoms): 19 s on one H200.", "HSE06 electron–phonon couplings with the band edges in our DFT code (217 atoms): 184 s on one H100.", "DD-r²SCAN in our DFT code: both charges' relaxations, the points of both curves, and the searches for lower electronic states (217 atoms): 1,088 s on one H100.", "DD-r²SCAN relaxation of the perfect supercell, and band edges in the primitive cell, in our DFT code (216 atoms): 22 s on one H200.", "HISS in our DFT code: both charges' relaxations, the points of both curves, and the searches for lower electronic states (217 atoms): 849 s on one H100.", "HISS relaxation of the perfect supercell, and band edges in the primitive cell, in our DFT code (216 atoms): 33 s on one H200.", "r²SCAN in our DFT code: both charges' relaxations, the points of both curves, and the searches for lower electronic states (217 atoms): 8,138 s on 32 vCPUs (AMD EPYC 9755).", "r²SCAN relaxation of the perfect supercell, and band edges in the primitive cell, in our DFT code (216 atoms): 107 s on 32 vCPUs (AMD EPYC)."]}